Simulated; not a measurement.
{"formula": "GaNpO4(OH)2", "space_group": "P-1", "property": "electric field gradients and quadrupole couplings", "method": {"name": "r²SCAN", "program": "dft", "known_error": "In our tests on 74 crystals, 83 quadrupole couplings of various elements lay typically 10% from the measured ones, and within 25% four times in five, though small ones can be far off."}, "notes": ["The gradients are for atoms at rest. Vzz is the tensor's principal value of largest size. A coupling is the size of eQVzz/h, for the isotope's tabulated quadrupole moment Q (Stone, IAEA, INDC(NDS)-0833, 2021). A site's number counts its element's sites in the structure's order. The gradients are calculated with harder PAW data than usual, which can change the gradients at elements other than Np by about a tenth.", "Spin–orbit coupling is left out, which can move the gradients at and beside Np. In our tests it moved some heavy elements' by next to nothing, and Bi's in Bi₂Se₃ by over half.", "Our tests had no ²H. Where water or a CH₃, NH₃ or NH₄ group turns, a measured coupling is an average, and can be far smaller.", "The remaining notes are on the crystal's structure and ground state.", "Where empty 5f levels set the gap, that in r²SCAN can be far narrower than a hybrid functional's, and we haven't tested it against measurement.", "With spin–orbit coupling a gap in r²SCAN is usually too narrow, so it needn't be nearer the real one than the gap without."], "caution": "Some of these results are doubtful; see the notes after them.", "values": {"sites": {"Ga": {"Vzz_1e21_V_per_m2": -10.3, "asymmetry": 0.25, "isotope": "69Ga", "quadrupole_coupling_size_MHz": 42.5, "highest_NQR_line_MHz": 21.5}, "Np": {"Vzz_1e21_V_per_m2": -57.8, "asymmetry": 0.41, "Vzz_axis": "at 84° to its shortest bond (to O)"}, "O1": {"Vzz_1e21_V_per_m2": -12.0, "asymmetry": 0.83, "isotope": "17O", "quadrupole_coupling_size_MHz": 7.41, "highest_NQR_line_MHz": 2.02}, "O2": {"Vzz_1e21_V_per_m2": 5.52, "asymmetry": 0.44, "isotope": "17O", "quadrupole_coupling_size_MHz": 3.42, "highest_NQR_line_MHz": 0.99}, "O3": {"Vzz_1e21_V_per_m2": 5.86, "asymmetry": 0.56, "isotope": "17O", "quadrupole_coupling_size_MHz": 3.63, "highest_NQR_line_MHz": 1.03}, "H": {"Vzz_1e21_V_per_m2": 3.98, "asymmetry": 0.09, "isotope": "2H", "quadrupole_coupling_size_MHz": 0.275, "highest_NQR_line_MHz": 0.212}}}, "structure": {"cell": {"a": 4.95, "b": 5.015, "c": 5.457, "alpha": 62.92, "beta": 89.58, "gamma": 64.39}, "sites": [["Ga", "1a", 0, 0, 0], ["Np", "1f", 0.5, 0, 0.5], ["O", "2i", 0.0753, 0.544, 0.2281], ["O", "2i", 0.2577, 0.8593, 0.7449], ["O", "2i", 0.372, 0.8802, 0.2554], ["H", "2i", 0.111, 0.4718, 0.7901]], "relaxed_in": "r²SCAN", "starting_structure": "a calculated one from the Alexandria database"}, "ground_state": {"method": "r²SCAN", "program": "dft", "energy_above_hull_meV_per_atom": 84, "magnetic_order": "none"}, "notes_on_the_results": {"notes": ["Where the asymmetry is near 1, Vzz's sign and axis say little."]}, "run_times": {"this_property": ["r²SCAN single point with electric field gradients (10 atoms, 392 k-points, 800 eV cutoff): 29 s on 16 vCPUs (Intel Xeon)."]}}